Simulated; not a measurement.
{"formula": "Cr2Se3", "space_group": "P-1", "property": "band gap", "method": {"name": "HSE06, without phonons or spin–orbit coupling", "program": "dft", "known_error": "In our tests HSE06 and r²SCAN disagreed on which magnets are half-metals, as on Co₂MnSi and Co₂FeSi, and we have no test of one spin's gap against measurement."}, "notes": ["HSE06 exaggerates a metal's splitting of the spins, and can make a half-metal of one that really has no such gap, or no moments.", "The calculation keeps the crystal's symmetry, so it could miss a gap that needs orbitals or charges to order, or atoms to pair.", "The remaining notes are on the crystal's structure and ground state.", "r²SCAN can give a metal moments that are too large, or that the real one lacks, and can choose the wrong order.", "r²SCAN's large moments on Cr made several metals' volumes over 5% too large in our tests."], "caution": "The crystal's structure or ground state is in some doubt; see the notes after the results.", "values": {"band_gap_eV": 0.0, "gap_of_one_spin_eV": 1.88}, "structure": {"cell": {"a": 6.961, "b": 7.308, "c": 8.612, "alpha": 89.61, "beta": 75.84, "gamma": 73.88}, "sites": [["Cr", "2i", 0.0266, 0.2502, 0.0016], ["Cr", "2i", 0.3201, 0.4072, 0.653], ["Cr", "2i", 0.3309, 0.6699, 0.1698], ["Cr", "2i", 0.3429, 0.9253, 0.657], ["Se", "2i", 0.0433, 0.9773, 0.1884], ["Se", "2i", 0.0568, 0.4941, 0.1931], ["Se", "2i", 0.2823, 0.1764, 0.4686], ["Se", "2i", 0.2913, 0.6818, 0.4713], ["Se", "2i", 0.3761, 0.6515, 0.8595], ["Se", "2i", 0.3955, 0.1527, 0.8521]], "relaxed_in": "r²SCAN", "starting_structure": "a calculated one from the Alexandria database"}, "ground_state": {"method": "r²SCAN", "program": "dft", "energy_above_hull_meV_per_atom": 8, "band_gap_eV": 0.0, "magnetic_order": "ferromagnetic"}, "notes_on_the_results": {"notes": ["The bands touch, cross or nearly do, so any gap is under 0.05 eV.", "The band edges aren't followed once the gap has closed, so how far the bands overlap or have crossed is unknown.", "It is a half-metal in HSE06: the minority spin has a gap of 1.88 eV, with the Fermi level about 0.3 eV above the gap's lower edge.", "In r²SCAN it is a half-metal too.", "The remaining notes are on the crystal's structure and ground state.", "The crystal lies 8 meV per atom above another structure of this formula, a measured one (COD 1527062) in space group R-3.", "The ground state's bands, in r²SCAN, touch or overlap only slightly, and that functional can close a real gap."]}, "run_times": {"this_property": ["HSE06 single point with band energies, 2 runs (20 atoms, 40 k-points, bands at 12 k-points, spin-polarised): 4.1 to 4.2 min each on 32 vCPUs (Intel Xeon).", "PBEsol+U single point, 6 runs (20 atoms, 8 k-points, spin-polarised): 27 to 41 s each on 4 vCPUs (Intel Xeon), summing to 3.7 min.", "PBEsol+U search for the lowest filling of the orbitals (20 atoms, 8 k-points, spin-polarised, light settings): 3.4 min on 4 vCPUs (Intel Xeon).", "Together these used 4.9 vCPU-hours."]}}